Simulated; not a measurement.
{"formula": "PbTe", "space_group": "P6_3/mmc", "property": "refractive index and optical absorption", "method": {"name": "r²SCAN+rVV10 by independent particles, moved to HSE06's gap, without excitons, local fields, phonons or spin–orbit coupling", "program": "dft", "known_error": "In our test on PbTe, whose gap spin–orbit coupling nearly closes, this method falsely made it a solar cell of 28% efficiency."}, "notes": ["If p, d or f levels of Pb and Te form a band edge, spin–orbit coupling mixes them, which can shrink the spread between polarisations.", "The onsets share the error of HSE06's gap. In our tests on 56 compounds of Tl, Pb or Bi, HSE06 without spin–orbit coupling missed the measured gap by 0.5 eV on average, and was usually too wide.", "The remaining notes are on the crystal's structure and ground state.", "The ground state's two gaps alone don't show whether spin–orbit coupling has inverted the bands.", "Without spin–orbit coupling, the gap in r²SCAN+rVV10 of a compound of Pb, Bi or Po can be far wider than the real one, as it is in PbTe and Bi₂Te₃.", "With spin–orbit coupling a gap in r²SCAN+rVV10 is usually too narrow, unless the bands are inverted, so it needn't be nearer the real one than the gap without."], "caution": "Some of these results are doubtful; see the notes after them.", "values": {"refractive_index_at_long_wavelengths": 3.52, "electronic_permittivity": 12.6, "refractive_index_at_589_nm": 5.75, "refractive_index_at_589_nm_by_polarisation": {"across c": 4.56, "along c": 8.14}, "birefringence_at_long_wavelengths": 0.996, "birefringence_at_589_nm": 3.58, "abbe_number": null, "onset_of_direct_absorption_at_1_per_μm_eV": 1.54, "onset_above_band_gap_eV": 0.03, "onset_of_direct_absorption_at_10_per_μm_eV": 1.96, "direct_absorption_at_589_nm_per_μm": 34, "efficiency_of_an_ideal_solar_cell_0.5_μm_thick_by_direct_absorption_percent": 30.6}, "measured": ["Measured on PbTe (cubic, Fm-3m): electronic permittivity 33.", "Measured on PbTe (Fm-3m): electronic permittivity 32.8 (low temperature).", "Measured on PbTe (Fm-3m): refractive index 5.63 (high-frequency optical limit).", "Measured on PbTe (Fm-3m): refractive index 5.5 (infrared, over 3.5-40 um).", "Measured on PbTe (Fm-3m): refractive index 5.64 (infrared).", "Measured on PbTe (rock salt, Fm-3m): refractive index 5.7 (300 K).", "Measured on PbTe (Fm-3m): refractive index 5.8.", "Measured on PbTe (Fm-3m): refractive index 5.48 (at 18520 nm)."], "structure": {"cell": {"a": 5.467, "c": 6.524}, "sites": [["Pb", "2c", "1/3", "2/3", 0.25], ["Te", "2d", "1/3", "2/3", 0.75]], "relaxed_in": "r²SCAN+rVV10", "starting_structure": "a calculated one from the Alexandria database"}, "ground_state": {"method": "r²SCAN+rVV10", "program": "dft", "energy_above_hull_meV_per_atom": 171, "magnetic_order": "none"}, "notes_on_the_results": {"notes": ["Spin–orbit coupling takes much of HSE06's gap, so this spectrum, which lacks it, may be far from the real one.", "Every transition is moved up by 0.17 eV, which makes the least direct gap 1.52 eV, as in HSE06. That is also its band gap.", "The transition across r²SCAN+rVV10's least direct gap, at H, is allowed: its Kane energy 2|p|²/m is 2.43 eV, as a mean over polarisations (0.06 across c and 7.2 along c). Several states lie at each end, and the Kane energy is summed over those at one end.", "Some polarisation reaches 1 per μm at 1.52 eV, and at 1.93 eV all of them do, a spread of 0.41 eV. By axis, it is first reached at 1.93 eV across c and 1.52 eV along c.", "Up to 9 eV, the mean ε₂, smoothed by 0.1 eV, has peaks of 26 at 2.5 eV, 4.0 at 6.3 eV and 3.7 at 7.5 eV.", "Light of 589 nm lies above the direct gap, so the index there is the real part of a complex one, which we haven't tested and which can change fast with the wavelength. The mean index doesn't rise from 656 nm to 486, where it is 4.91 and 3.99, so it has no Abbe number.", "The mean indices, the absorption, its onsets and the efficiency are from n and k averaged over the three principal polarisations, whose permittivities are the eigenvalues of the complex tensor. The electronic permittivity is the mean of those eigenvalues in the static limit, and so needn't be the mean index squared. At 589 nm the three polarisations have indices of 4.56, 4.56 and 8.14, and coefficients 4πk/λ of 4.4, 4.4 and 92 per μm. Where the polarisations differ much, a real film or powder can be far from their mean, depending on its grains' size and orientation.", "Sunlight (AM1.5G) offers 28.4 mA/cm² above the band gap of 1.52 eV, of which a film 500 nm thick on a mirror, with no reflection at its front, absorbs 27.3. With only the radiative loss of a perfect absorber with that gap, a film's efficiency would be 30.6%.", "Spin–orbit coupling, which is left out, narrows the least direct gap by 1.12 eV, and may move the onsets by as much. A solar cell's efficiency could be far from this one.", "The remaining notes are on the crystal's structure and ground state.", "The crystal lies 171 meV per atom above another structure of this formula, a measured one (COD 9011358) in space group Fm-3m."]}, "run_times": {"this_property": ["HSE06 single point with band energies (4 atoms, 100 k-points, bands at 9 k-points): 10 s on 16 vCPUs (AMD EPYC).", "r²SCAN+rVV10 single point with independent-particle optics (4 atoms, 5×5×5 k-mesh, 59 bands, k·p interpolation between the k-points): 18 s on 4 vCPUs (AMD EPYC).", "r²SCAN+rVV10 single point with independent-particle optics (4 atoms, 5×5×5 k-mesh, 1 k-point for the optics, 8 empty bands): 7 s on 4 vCPUs (AMD EPYC).", "Together these used 4.3 vCPU-minutes."]}}